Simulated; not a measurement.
{"formula": "AgCr5S8", "space_group": "P2_1/m", "property": "band gap and magnetic moments under pressure", "method": {"name": "r²SCAN, from cells of slightly less and more volume with the shape and atoms relaxed, at 0 K", "program": "dft", "known_error": "In our tests of r²SCAN on nine mostly stiff crystals without moments, the gap's dE/d ln V was on average 1.0 eV from the measured one and its dE/dP 7 meV per GPa, though a soft crystal's error per GPa can be many times that, and those tests say nothing of a magnet's slopes."}, "notes": ["The remaining notes are on the crystal's structure and ground state.", "r²SCAN can choose the wrong magnetic order, or give one to a crystal that really has none."], "caution": "Some of these results are doubtful; see the notes after them.", "structure": {"cell": {"a": 5.951, "b": 6.94, "c": 12.467, "beta": 97.01}, "sites": [["Ag", "2e", 0.3515, 0.25, 0.5308], ["Cr", "2a", 0, 0, 0], ["Cr", "2e", 0.4584, 0.25, 0.7799], ["Cr", "2e", 0.5441, 0.25, 0.2221], ["Cr", "4f", 0.0788, 0.502, 0.2346], ["S", "2e", 0.1291, 0.25, 0.8859], ["S", "2e", 0.2587, 0.25, 0.3374], ["S", "2e", 0.7428, 0.25, 0.6597], ["S", "2e", 0.8708, 0.25, 0.115], ["S", "4f", 0.2512, -0.0006, 0.6764], ["S", "4f", 0.3582, 0.0008, 0.1116]], "relaxed_in": "r²SCAN", "starting_structure": "a calculated one from the Materials Project"}, "values": {"gap_slope_with_pressure_meV_per_GPa": -14.4, "gap_slope_with_log_volume_eV": 0.9, "least_direct_gap_slope_with_log_volume_eV": 0.59, "log_moment_slope_with_log_volume": 0.33, "hydrostatic_bulk_modulus_GPa": 62.8}, "ground_state": {"method": "r²SCAN", "program": "dft", "energy_above_hull_meV_per_atom": 22, "band_gap_eV": 0.7, "magnetic_order": "antiferromagnetic", "kind_of_order_is_decided_in_this_method": false}, "notes_on_the_results": {"notes": ["With 2% less and more volume (steps of 0.02 in ln V), and the shape and atoms relaxed, in the same magnetic order, the pressure changes by +1.26 and −1.25 GPa, which is a bulk modulus of 62.8 GPa. Each 1% of volume changes a by 0.35%, b by 0.24% and c by 0.49%, and the angles too.", "The r²SCAN gap changes by −16 meV when squeezed and by +20 meV when stretched, so dE/d ln V is 0.90 eV and dE/dP is −14.4 meV per GPa.", "The least direct gap changes by −10 meV when squeezed and by +14 meV when stretched, so its dE/d ln V is 0.59 eV and its dE/dP is −9.4 meV per GPa.", "The integral of the spin density's size, which is 1.14 μB per atom, changes by −0.65% when squeezed and by +0.65% when stretched, so d ln m/d ln V is 0.33.", "A slope of under 1 eV in the volume is within the method's error, so even its sign is unsure.", "The remaining notes are on the crystal's structure and ground state.", "The magnetic order is undecided, since the lowest states are too close to rank with confidence.", "Against the structure on which the magnetic orders were first compared, the lowest one's relaxation strains the crystal by up to 1.2% and shifts atoms by up to 0.10 Å.", "Without a U, the gap in r²SCAN of a compound with moments on an open d shell can be several times too narrow."]}, "run_times": {"this_property": ["r²SCAN relaxation in a fixed cell, 9 runs (56 atoms, 40 k-points, spin-polarised): from 2.0 min (3 steps) to 4.8 min (6 steps) on 16 vCPUs, summing to 24 min.", "r²SCAN single point with band energies, 3 runs (56 atoms, 40 k-points, bands at 41 k-points, spin-polarised): 77 to 91 s each on 16 vCPUs (Intel Xeon), summing to 4.2 min.", "Together these used 7.6 vCPU-hours."]}}